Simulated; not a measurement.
{"formula": "GaAs", "crystal": "GaAs", "space_group": "F-43m", "property": "how much a point defect lowers the lattice thermal conductivity", "of": {"defect": "B between the atoms", "charge": 1, "unpaired_electrons": 0, "masses_amu": {"B": 10.8}, "1e20_per_cm3_as_percent_of_the_atoms": 0.23}, "series": ["Defects between the atoms in GaAs, at a charge of +1, as scatterers of heat", "B between the atoms in GaAs, at each charge, as a scatterer of heat", "B between the atoms in different crystals, at a charge of +1, as a scatterer of heat"], "method": {"programs": "VASP 6.6.1 for the forces, phono3py 4.13 for three-phonon scattering and the Boltzmann equation, FourPhonon 1.3 for four-phonon scattering, and our own scripts for the sum over the three lowest branches, isotope scattering (by Tamura's formula), relaxations, force constants and T-matrix", "steps": ["The defect's spin and starting structure were taken from a separate search of ours in VASP, among several structures.", "It was relaxed in r²SCAN in supercells of 64 and 216 sites, and from r²SCAN's structure in HSE06 and in PBEsol in 64, each at that method's own lattice constants, in a uniform background charge. Since one k-point can distort a defect in the small supercell, r²SCAN relaxed it there with 4 symmetric ones, and the force that one alone then leaves was taken out of the other two methods' relaxations. Its distances and stretching constants are given for the large supercell in r²SCAN, and for the small one in the other two.", "In each of those, force constants were calculated for the guest and its first neighbours, and for any far-moved or spin-bearing atoms and their neighbours, by moves of ±0.02 Å, with symmetry used for equivalent atoms. In r²SCAN's small supercell that was done for the nearest 21 atoms, out to about the second neighbours, and every method takes the outer ones' part from there. HSE06 and PBEsol take the change from the small supercell to the large one from r²SCAN. Further out, to about 11 Å, the change in the force constants comes from the defect's strain and the pure crystal's third-order constants.", "Each phonon's rate of scattering is the T-matrix's, which holds to all orders for one defect in an endless crystal (after Mingo and others, 2010). It's averaged over the defect's orientations, multiplied by the concentration, and added to the phonon's other rates. A rate that is given for a frequency is a weighted mean over the phonons within about 12% of it, each scaled to it as the fourth power (or within about 20% and as the square, for the pure crystal's). So near a sharp resonance it can be far from the rate at that very frequency. Mass and bonds interfere, so their separate parts don't add up to the whole. A resonance here is a frequency at which one scattering channel's phase shift rises through an odd multiple of π/2, where that channel scatters as strongly as it can. It may be sharp or very broad, and is counted only if the shift goes on by at least 0.1π before it falls back. The shifts are found with the crystal's spectrum smoothed over about 0.2% of its highest frequency, so a resonance that needs a sharper feature of that spectrum, such as a flat band's edge, isn't counted. In 200 tests on coarser grids of frequencies and wavevectors, 96% gave the same result within 3%. In the others the lowest resonance moved by up to 60%, or was found on only one grid.", "The pure crystal was relaxed in each method, at 0 K and with no thermal expansion. HSE06's was relaxed in r²SCAN with the hybrid's change in the forces and stress added, as found in a supercell of 64 atoms.", "Its harmonic force constants come from moving each atom by ±0.02 Å, in r²SCAN in a supercell of 216 atoms. HSE06's and PBEsol's are those, plus the method's own difference from r²SCAN in 64 atoms. Each supercell has one k-point, away from Γ, and a cutoff of 420 eV. The host's Ga has its d shell in the PAW core. The dipoles' long-range part has VASP's Born charges in PBEsol, and the electronic permittivity in r²SCAN from our DFT code. It's multiplied by 1.01 in HSE06 and 0.88 in PBEsol, as fitted to their distant force constants.", "Its third- and fourth-order constants were fitted to the forces in small, randomly shaken supercells, in r²SCAN and in PBEsol. HSE06 has no fit of its own. It takes r²SCAN's, with the third order multiplied by 1.03, the ratio of the two methods' cubic forces in one shaken supercell.", "The conductivity is the lattice's alone, with three-phonon, four-phonon and natural isotope scattering, and is a mean over directions unless one is named. Relaxation times were summed over a mesh of 29,791 wavevectors, except in the three lowest branches, which our own script summed over 6,000 distinct ones that crowd towards Γ. There the three- and four-phonon rates are interpolated, with the three-phonon ones near Γ calculated on meshes two and four times as fine. For longer waves than were calculated, both are taken to fall as the square of the frequency. What the full solution of the Boltzmann equation adds to the relaxation times' result was taken from a mesh of 9,261 wavevectors, and the tunnelling between branches was added."], "known_error": "This method missed our pass mark against measurements at 300 K. For 11 impurities that give few free carriers, r²SCAN's added thermal resistivity is typically off by a factor of 1.6, either way, where the mark was 1.5. The worst three are off by 2.5 to 3, and the conductivity itself typically by 22%. Of 21 pairs of their samples that differ clearly, 15 are in the right order. A twelfth impurity gave no result. No interstitial is in that check. It's much worse for dopants that give free carriers. For five in Si, 3C-SiC and GaN, the measured added resistivity is typically four times r²SCAN's, and can be far more, probably because the carriers' own scattering is left out. So these values aren't those of a crystal with that many free carriers. The change in the force constants is cut off beyond the nearest atoms, in every method alike. Against r²SCAN's own forces for a frozen sound wave, on ten dopants, that put the bonds' part of the scattering off by about 10% in the middle of the acoustic band, and by a typical factor of 1.5 (2.7 at worst) at the lowest frequencies tested, either way. Against published calculations of 12 defects, r²SCAN's added resistivity is within 40% for nine. For three shallow dopants it's about two to four times smaller than theirs, which we haven't explained."}, "results": {"r²SCAN": {"mean_conductivity_at_300_K_without_free_carriers_W_per_m_K": {"pure": 43.2, "1e17 per cm³": 43.1, "1e18 per cm³": 42.4, "1e19 per cm³": 37.3, "1e20 per cm³": 22.5, "1e21 per cm³": 9.95}, "defects_per_cm3_that_lower_it_by": {"a tenth": 6.8e+18, "half": 1.1e+20}, "with_1e20_defects_per_cm3": {"fall_at_300_K_percent": 48, "added_thermal_resistivity_at_300_K_m_K_per_kW": 21, "conductivity_at_300_K_with_part_of_the_scattering_W_per_m_K": {"the change of the bonds alone, as if the guest had no mass": 22.5}, "other_conductivities_W_per_m_K": {"at 200 K": {"pure": 70.5, "with_defects": 31.0}, "at 400 K": {"pure": 30.7, "with_defects": 17.9}, "at 600 K": {"pure": 19.0, "with_defects": 12.8}, "with boundaries that limit free paths to 20 nm, at 300 K": {"pure": 7.19, "with_defects": 5.15}, "with boundaries that limit free paths to 100 nm, at 300 K": {"pure": 16.6, "with_defects": 9.22}, "with boundaries that limit free paths to 1000 nm, at 300 K": {"pure": 31.2, "with_defects": 14.8}}, "below_which_half_of_the_heat_is_carried_by_relaxation_times_at_300_K": {"frequency_THz": {"pure": 1.8}, "free_path_nm": {"pure": 190}}, "mean_scattering_rates_of_phonons_at_300_K_per_ns": {"0.5 THz": {"by_the_defects": 0.046, "by_their_bonds_alone": 0.045, "in_the_pure_crystal": 2.2}, "1 THz": {"by_the_defects": 1.3, "by_their_bonds_alone": 1.3, "in_the_pure_crystal": 4.8}, "1.5 THz": {"by_the_defects": 38, "by_their_bonds_alone": 35, "in_the_pure_crystal": 9.0}, "2 THz": {"by_the_defects": 80, "by_their_bonds_alone": 78, "in_the_pure_crystal": 30}, "3 THz": {"by_the_defects": 61, "by_their_bonds_alone": 62, "in_the_pure_crystal": 49}, "4 THz": {"by_the_defects": 56, "by_their_bonds_alone": 77, "in_the_pure_crystal": 85}}}, "lowest_resonance": {"frequency_THz": 1.8}, "the_guest's_neighbours": [{"to": "1 Ga", "distance_Å": 1.95, "stretching_constant_eV_per_Å2": 15.0}, {"to": "3 As", "distance_Å": 2.13, "stretching_constant_eV_per_Å2": 5.6}], "principal_stiffnesses_against_moving_that_atom_alone_eV_per_Å2": {"B": [9.9, 9.9, 18.6]}}, "HSE06": {"mean_conductivity_at_300_K_without_free_carriers_W_per_m_K": {"pure": 46.9, "1e17 per cm³": 46.8, "1e18 per cm³": 46.1, "1e19 per cm³": 40.6, "1e20 per cm³": 24.6, "1e21 per cm³": 11.1}, "defects_per_cm3_that_lower_it_by": {"a tenth": 6.8e+18, "half": 1.2e+20}, "with_1e20_defects_per_cm3": {"fall_at_300_K_percent": 48, "added_thermal_resistivity_at_300_K_m_K_per_kW": 19, "conductivity_at_300_K_with_part_of_the_scattering_W_per_m_K": {"the change of the bonds alone, as if the guest had no mass": 24.7}, "other_conductivities_W_per_m_K": {"at 200 K": {"pure": 76.5, "with_defects": 34.2}, "at 400 K": {"pure": 33.4, "with_defects": 19.6}, "at 600 K": {"pure": 20.8, "with_defects": 13.9}, "with boundaries that limit free paths to 20 nm, at 300 K": {"pure": 7.42, "with_defects": 5.28}, "with boundaries that limit free paths to 100 nm, at 300 K": {"pure": 17.3, "with_defects": 9.56}, "with boundaries that limit free paths to 1000 nm, at 300 K": {"pure": 33.3, "with_defects": 15.8}}, "below_which_half_of_the_heat_is_carried_by_relaxation_times_at_300_K": {"frequency_THz": {"pure": 1.8}, "free_path_nm": {"pure": 220}}, "mean_scattering_rates_of_phonons_at_300_K_per_ns": {"0.5 THz": {"by_the_defects": 0.035, "by_their_bonds_alone": 0.034, "in_the_pure_crystal": 1.9}, "1 THz": {"by_the_defects": 0.94, "by_their_bonds_alone": 0.9, "in_the_pure_crystal": 4.4}, "1.5 THz": {"by_the_defects": 22, "by_their_bonds_alone": 20, "in_the_pure_crystal": 7.9}, "2 THz": {"by_the_defects": 85, "by_their_bonds_alone": 83, "in_the_pure_crystal": 27}, "3 THz": {"by_the_defects": 63, "by_their_bonds_alone": 64, "in_the_pure_crystal": 50}, "4 THz": {"by_the_defects": 75, "by_their_bonds_alone": 97, "in_the_pure_crystal": 70}}}, "lowest_resonance": {"frequency_THz": 1.8}, "the_guest's_neighbours": [{"to": "1 Ga", "distance_Å": 1.96, "stretching_constant_eV_per_Å2": 14.8}, {"to": "3 As", "distance_Å": 2.13, "stretching_constant_eV_per_Å2": 6.1}], "principal_stiffnesses_against_moving_that_atom_alone_eV_per_Å2": {"B": [10.7, 10.7, 18.6]}}, "PBEsol": {"mean_conductivity_at_300_K_without_free_carriers_W_per_m_K": {"pure": 36.9, "1e17 per cm³": 36.9, "1e18 per cm³": 36.2, "1e19 per cm³": 31.6, "1e20 per cm³": 19.9, "1e21 per cm³": 9.65}, "defects_per_cm3_that_lower_it_by": {"a tenth": 6.1e+18, "half": 1.3e+20}, "with_1e20_defects_per_cm3": {"fall_at_300_K_percent": 46, "added_thermal_resistivity_at_300_K_m_K_per_kW": 23, "conductivity_at_300_K_with_part_of_the_scattering_W_per_m_K": {"the change of the bonds alone, as if the guest had no mass": 19.9}, "other_conductivities_W_per_m_K": {"at 200 K": {"pure": 61.0, "with_defects": 28.2}, "at 400 K": {"pure": 26.2, "with_defects": 15.6}, "at 600 K": {"pure": 16.1, "with_defects": 10.9}, "with boundaries that limit free paths to 20 nm, at 300 K": {"pure": 6.14, "with_defects": 4.44}, "with boundaries that limit free paths to 100 nm, at 300 K": {"pure": 13.6, "with_defects": 7.68}, "with boundaries that limit free paths to 1000 nm, at 300 K": {"pure": 25.8, "with_defects": 12.5}}, "below_which_half_of_the_heat_is_carried_by_relaxation_times_at_300_K": {"frequency_THz": {"pure": 1.6}, "free_path_nm": {"pure": 250}}, "mean_scattering_rates_of_phonons_at_300_K_per_ns": {"0.5 THz": {"by_the_defects": 0.042, "by_their_bonds_alone": 0.041, "in_the_pure_crystal": 1.9}, "1 THz": {"by_the_defects": 1.7, "by_their_bonds_alone": 1.6, "in_the_pure_crystal": 5.0}, "1.5 THz": {"by_the_defects": 93, "by_their_bonds_alone": 89, "in_the_pure_crystal": 11}, "2 THz": {"by_the_defects": 71, "by_their_bonds_alone": 71, "in_the_pure_crystal": 44}, "3 THz": {"by_the_defects": 64, "by_their_bonds_alone": 64, "in_the_pure_crystal": 70}, "4 THz": {"by_the_defects": 40, "by_their_bonds_alone": 51, "in_the_pure_crystal": 130}}}, "lowest_resonance": {"frequency_THz": 1.5}, "the_guest's_neighbours": [{"to": "1 Ga", "distance_Å": 1.99, "stretching_constant_eV_per_Å2": 12.7}, {"to": "3 As", "distance_Å": 2.12, "stretching_constant_eV_per_Å2": 6.0}], "principal_stiffnesses_against_moving_that_atom_alone_eV_per_Å2": {"B": [10.4, 10.4, 15.7]}}}, "agreement": "At 300 K, 1e20 of these defects per cm³ lower the mean conductivity by 48% in r²SCAN, 48% in HSE06 and 46% in PBEsol. So the methods roughly agree on the added resistivity, whose largest value is 1.20 times the smallest. The lowest resonance is at 1.8 THz in r²SCAN, 1.8 THz in HSE06 and 1.5 THz in PBEsol.", "structure": {"host": {"cell_in_Å": {"r²SCAN": {"a": 5.672}, "HSE06": {"a": 5.667}, "PBEsol": {"a": 5.683}}, "sites_in_r²SCAN": [["Ga", "4a", 0.0, 0.0, 0.0], ["As", "4c", 0.25, 0.25, 0.25]], "starting_structure": "a measured one from the Crystallography Open Database"}, "the_guest's_place_in_r²SCAN_as_fractions_of_the_cell": [0.434, 0.066, 0.566], "nearby_atoms_in_r²SCAN_in_Å_from_the_guest_with_x_along_a_and_y_in_the_plane_of_a_and_b": [["B", 0.0, 0.0, 0.0], ["Ga", 1.13, -1.13, -1.13], ["As", -1.04, -1.54, 1.04], ["As", 1.54, 1.04, 1.04], ["As", -1.04, 1.04, -1.54], ["Ga", -2.53, -0.3, 2.53], ["Ga", 0.3, 2.54, 2.53], ["Ga", -2.53, 2.54, -0.3], ["Ga", 0.37, -3.1, 2.42], ["Ga", 3.1, -0.37, 2.42], ["Ga", -2.42, -3.1, -0.37], ["Ga", 3.1, 2.42, -0.37], ["Ga", -2.42, -0.37, -3.1], ["Ga", 0.37, 2.42, -3.1], ["As", 2.42, -2.42, -2.42], ["As", -1.08, 1.08, 3.93], ["As", -3.93, 1.08, 1.08], ["As", -1.08, 3.93, 1.08]]}, "notes": {"on all the methods": ["These values are for this defect alone, spread at random, with no clusters or precipitates. The higher concentrations may be far more than the crystal can dissolve.", "A charged defect comes with free carriers or with other defects that balance its charge, and their own scattering is left out, as is any heat that carriers conduct. For a shallow dopant, the free carriers can scatter more than the dopant does.", "The charge's pull on the ions is included only within the supercell. In 16 tests in r²SCAN, carrying it on to 11 Å by Coulomb's law typically raised the added resistivity by about 10% (from −4 to +21%), so it's probably a little low here, unless other charges screen that pull. The rates at the lowest frequencies typically rose by half, and at most nearly threefold, while some others fell. In 56 more tests it moved the lowest resonance by over 10% in about a tenth, and at most by a factor of two.", "Spin–orbit coupling is left out.", "In r²SCAN, the added resistivity at 1e20 per cm³ changes by 1.1% without the finest mesh of wavevectors, by relaxation times, and by 3.4% if the second neighbours' own force constants come from the strain alone.", "In the small supercell, one k-point leaves a force of up to 0.23 eV/Å in r²SCAN on the structure that was relaxed with several. So the defect feels its periodic images strongly there, and the other methods' differences from r²SCAN are less sure.", "The pure crystal's own force constants and scattering rates were calculated once beforehand, in 113 core-hours, which the runs below leave out.", "VASP prints its BRMIX warning once in a charged cell's first, rough run, since that starts from neutral atoms' density. That one is harmless."], "on r²SCAN": ["Left free, it lost some of the symmetry of r²SCAN's structure in the small supercell, but gained under 1 meV by that. The single k-point lacks that symmetry too and is the likely cause, so it was relaxed again with the symmetry held, and that is the structure used."], "on PBEsol": ["Left free, it lost some of the symmetry of r²SCAN's structure in the small supercell, but gained under 1 meV by that. The single k-point lacks that symmetry too and is the likely cause, so it was relaxed again with the symmetry held, and that is the structure used."]}, "run_times": ["r²SCAN relaxation in VASP, 3 runs (65 to 217 atoms): 502 to 844 s each on 32 vCPUs (AMD EPYC, Intel Xeon).", "r²SCAN relaxation in VASP (65 atoms): 112 s on 16 vCPUs (AMD EPYC).", "r²SCAN force constants in VASP (65 atoms): 1,985 s on 16 vCPUs (AMD EPYC).", "the change in the force constants, and the supercell's stability, 4 runs: 2 to 3 s each on 4 vCPUs (AMD EPYC, Intel Xeon).", "r²SCAN force constants in VASP, 5 runs (217 atoms): 1,065 to 1,983 s each on 32 vCPUs (AMD EPYC).", "the T-matrix, and the Boltzmann equation in phono3py, 3 runs: 257 to 423 s each on 16 vCPUs (AMD EPYC, Intel Xeon).", "the scattering's phase shifts, for any resonances, 3 runs: 74 to 93 s each on 16 vCPUs (AMD EPYC).", "HSE06 relaxation in VASP (65 atoms): 330 s on 16 vCPUs (AMD EPYC).", "HSE06 force constants in VASP, 2 runs (65 atoms): 727 to 2,572 s each on 16 vCPUs (AMD EPYC).", "PBEsol relaxation in VASP, 2 runs (65 atoms): 114 to 156 s each on 16 vCPUs (AMD EPYC).", "PBEsol force constants in VASP (65 atoms): 356 s on 16 vCPUs (AMD EPYC)."]}